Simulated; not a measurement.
{"formula": "Cs6PoCl4", "space_group": "Cmcm", "property": "orbital make-up of the electronic states", "method": {"name": "r²SCAN+rVV10, with Löwdin's projections of the states", "program": "our DFT code", "known_error": "In our tests on 61 crystals, our DFT code and VASP agreed within 0.05 eV on a centre and 1 point on a share nine times in ten, but another choice of orbitals often changes a share by 10 to 60% of itself, and typically moves a centre by 0.1 eV, or by 0.3 for an early metal's d and 0.7 for a metal's p."}, "notes": ["Our DFT code projects the states on free atoms' orbitals, made orthogonal by Löwdin's method, and our own script averages over energy, so counts and shares are approximate.", "A shell's centre is the mean energy of the middle 80% of its filled states, over all its element's atoms, and its marks are the means around their 10% and 90% points. Its count includes its share of the bonds, so a formally empty shell has one too.", "Energies are from the valence-band top, and states are counted down to −17 eV. A shell may have gaps between its marks, so its centre is a mean and needn't be a level. Weight in a distant band can pull a mark far out, and the centre too.", "The shares of the highest filled and the lowest empty state are means over any states that are degenerate with them. Those within 0.3 eV can differ, since a flatter band nearby can outweigh that state.", "The empty d shell of Cs isn't projected on, so the other atoms' shares take in part of that weight.", "These states are calculated without spin–orbit coupling, which would split Cs 5p and Po 6p.", "The remaining notes are on the crystal's structure and ground state.", "Nearly all the compounds of Po from which the hull is built are copies of like elements' compounds, so a missing competing phase is likelier than usual.", "Without spin–orbit coupling, the gap in r²SCAN+rVV10 of a compound of Pb, Bi or Po can be far wider than the real one, as it is in PbTe and Bi₂Te₃.", "With spin–orbit coupling a gap in r²SCAN+rVV10 is usually too narrow, so it needn't be nearer the real one than the gap without."], "caution": "Some of these results are doubtful; see the notes after them.", "values": {"filled_shells": {"Cs 5p": {"electrons_per_atom": 6.0, "centre_eV": -9.01, "lower_mark_eV": -9.3, "upper_mark_eV": -8.8}, "Po 6p": {"electrons_per_atom": 5.3, "centre_eV": -0.44, "lower_mark_eV": -0.6, "upper_mark_eV": -0.2}, "Cl 3p": {"electrons_per_atom": 5.8, "centre_eV": -3.41, "lower_mark_eV": -3.7, "upper_mark_eV": -3.2}}, "shares_within_0.3_eV_of_the_valence_band_top_percent": {"Po 6p": 92, "the rest": 7}, "shares_within_0.3_eV_of_the_conduction_band_bottom_percent": {"Po 6p": 3, "Cl 3p": 1, "the rest": 96}, "shares_of_the_highest_filled_state_percent": {"Po 6p": 95, "the rest": 5}, "shares_of_the_lowest_empty_state_percent": {"Po 6p": 1, "the rest": 99}}, "structure": {"cell": {"a": 5.26, "b": 14.621, "c": 25.582}, "sites": [["Cs", "4a", 0, 0, 0], ["Cs", "4c", 0, 0.1454, 0.25], ["Cs", "8f", 0, 0.2689, 0.5887], ["Cs", "8f", 0, 0.4451, 0.1601], ["Po", "4c", 0, 0.8311, 0.25], ["Cl", "8f", 0, 0.0882, 0.1222], ["Cl", "8f", 0, 0.3581, 0.0372]], "relaxed_in": "r²SCAN+rVV10", "starting_structure": "a guess, made by putting other elements into another crystal's structure, with its cell estimated from like compounds, by learned potentials and a fit to DFT's volumes"}, "ground_state": {"method": "r²SCAN+rVV10", "program": "our DFT code", "energy_above_hull_meV_per_atom": 56, "magnetic_order": "none"}, "notes_on_the_results": {"notes": ["The highest energy at which Cs 5p holds most of the states is −8.74 eV, and the next band begins 4.95 eV above that.", "The rest of the states lies in shells that aren't named, such as most elements' outer s, or in no orbital, as between the atoms. At the conduction-band bottom it is so large that the named shells are a poor description. Most metals' empty p shells aren't projected on, so their neighbours' counts and shares take in part of that weight.", "The remaining notes are on the crystal's structure and ground state.", "The crystal's relaxation moved far from the starting structure."]}, "run_times": {"this_property": ["Our DFT code, r²SCAN+rVV10 single point with density of states (22 atoms, 75 k-points, 363-point k-mesh for the density of states): 2.9 min on 16 vCPUs (Intel Xeon)."]}}